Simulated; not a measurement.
{"material": "amorphous Si₀.₉Al₀.₁O₁.₄₂N₀.₃₅ on 4H-SiC", "family": "amorphous insulators on GaN and silicon carbide", "design": {"channel": "4H-SiC", "host": "Si", "guest": "Al", "share": 0.1, "nitrogen": 0.2}, "what": "one periodic stack of amorphous Si₀.₉Al₀.₁O₁.₄₂N₀.₃₅ and 4H-SiC(0001), with two interfaces", "formula": "Al4C120H24N16O66Si156", "method": "Quenched from the melt with the learned potential PET-MAD, and partly relaxed in r²SCAN with the channel's inner planes held. The barriers use this stack's line-up, HSE06 edges for the channel, and dielectric-dependent PBE0 edges for the vibrating glass. The channel is two mirrored halves, whose backs are capped with hydrogen and face each other across a gap.", "check_against_measurements": {"summary": "Barriers for holes were compared with 18 photoemission values from three groups, mostly of simple oxides on GaN. A change of insulator within one group's values was 0.63 eV off, against 1.03 eV for predicting no change, but among the metal oxides alone it was hardly better than predicting no change. Barriers for electrons failed the same check (1.6 eV off, no better than no change), and oxynitrides, the interface's own dipole and the other properties are unchecked.", "properties": {"barrier for holes": {"bar": "missed, with an error in a change of 0.63 eV, where 0.5 was allowed and predicting no change gives 1.03", "least_change_taken_as_resolved": "0.65 eV"}}, "failed": {"barrier for electrons": "an error in a change of 1.63 eV, against a bar of 0.50 and 1.60 for predicting no change"}}, "known_limit": "Against 12 measured cases on GaN and SiC, ten of this method's conduction edges were within about 0.8 eV, as often high as low. MgO's was about 3 eV too low, and that of an oxide of Al and Ti 1.5 eV too high. So a change in the barrier for electrons between insulators was no better than predicting none.", "caveats": ["By our own rule, a cell is partly crystallised if its cations' strongest Bragg peak is over half a perfect crystal's. Glassy ones have 0.15 to 0.4 of it, and some lie between.", "The hybrid's gaps of these glasses can miss those of real films by about 2 eV either way. Silica's is 9.9 eV against a measured 8.9 (Afanas'ev and Stesmans, 2000), and MgO's barriers on GaN are 2.3 eV for holes and 0.1 for electrons, against a measured 1.2 and 2.8 (Supardan and colleagues, 2019)."], "against_photoemission": "This very pair wasn't compared. In the check's SiO₂ on 4H-SiC, the insulator's conduction edge over the channel's valence edge is 0.13 eV above one group's measured value, and the barrier for holes is 0.88 eV above one group's measured value. Nitrogen moves the valence edge, and this design may miss by another amount.", "quench_ps": 13.8, "partly_crystallised": false, "strongest_bragg_peak_of_the_cations": 0.221, "barriers_ev": {"electrons": 2.991, "holes": 1.086}, "r2scan_gap_at_one_k_point_ev": 0.273, "largest_force_left_ev_angstrom": 0.072, "structure_from_learned_potential": {"lattice_angstrom": [[9.228, 5.328, 0.0], [-9.228, 5.328, 0.0], [0.0, 0.0, 45.973]], "sites_fractional": [["Si", 0.0054, 0.5051, 0.5944], ["Si", 0.1667, 0.8333, 0.5965], ["Si", 0.9967, 0.0017, 0.5953], ["Si", 0.1668, 0.3342, 0.5951], ["Si", 0.3359, 0.6698, 0.5949], ["Si", 0.3278, 0.1621, 0.5957], ["Si", 0.4921, 0.4964, 0.5965], ["Si", 0.6625, 0.8358, 0.5951], ["Si", 0.4944, 0.0017, 0.5958], ["Si", 0.6603, 0.3316, 0.5943], ["Si", 0.8255, 0.6581, 0.5981], ["Si", 0.8336, 0.1739, 0.6004], ["C", 0.1695, 0.6708, 0.5811], ["C", 0.3292, 0.9991, 0.5813], ["C", 0.1649, 0.1664, 0.5817], ["C", 0.3306, 0.5009, 0.582], ["C", 0.4984, 0.8368, 0.5815], ["C", 0.4935, 0.3312, 0.582], ["C", 0.6633, 0.6656, 0.5837], ["C", 0.8303, 0.0046, 0.5835], ["C", 0.6663, 0.1662, 0.5839], ["C", 0.8325, 0.4987, 0.5824], ["C", 0.9949, 0.83, 0.585], ["C", 0.998, 0.3333, 0.5831], ["Si", 0.1677, 0.6679, 0.5407], ["Si", 0.3324, 0.9995, 0.5409], ["Si", 0.1668, 0.1667, 0.541], ["Si", 0.3327, 0.5, 0.5411], ["Si", 0.4994, 0.8341, 0.5409], ["Si", 0.4983, 0.3328, 0.5411], ["Si", 0.6663, 0.6663, 0.5418], ["Si", 0.8327, 0.0018, 0.5418], ["Si", 0.6675, 0.1662, 0.5418], ["Si", 0.8334, 0.5002, 0.5413], ["Si", 0.9988, 0.8323, 0.5421], ["Si", 0.9989, 0.3325, 0.5416], ["C", 0.1667, 0.5, 0.5278], ["C", 0.3333, 0.8333, 0.5278], ["C", 0.1667, 1.0, 0.5278], ["C", 0.3333, 0.3333, 0.5278], ["C", 0.5, 0.6667, 0.5278], ["C", 0.5, 0.1667, 0.5278], ["C", 0.6667, 0.5, 0.5278], ["C", 0.8333, 0.8333, 0.5278], ["C", 0.6667, 1.0, 0.5278], ["C", 0.8333, 0.3333, 0.5278], ["C", 0.0, 0.6667, 0.5278], ["C", 0.0, 0.1667, 0.5278], ["Si", 0.1667, 0.5, 0.4866], ["Si", 0.3333, 0.8333, 0.4866], ["Si", 0.1667, 1.0, 0.4866], ["Si", 0.3333, 0.3333, 0.4866], ["Si", 0.5, 0.6667, 0.4866], ["Si", 0.5, 0.1667, 0.4866], ["Si", 0.6667, 0.5, 0.4866], ["Si", 0.8333, 0.8333, 0.4866], ["Si", 0.6667, 1.0, 0.4866], ["Si", 0.8333, 0.3333, 0.4866], ["Si", 0.0, 0.6667, 0.4866], ["Si", 0.0, 0.1667, 0.4866], ["C", 0.1667, 0.6667, 0.4728], ["C", 0.3333, 0.0, 0.4728], ["C", 0.1667, 0.1667, 0.4728], ["C", 0.3333, 0.5, 0.4728], ["C", 0.5, 0.8333, 0.4728], ["C", 0.5, 0.3333, 0.4728], ["C", 0.6667, 0.6667, 0.4728], ["C", 0.8333, 0.0, 0.4728], ["C", 0.6667, 0.1667, 0.4728], ["C", 0.8333, 0.5, 0.4728], ["C", 0.0, 0.8333, 0.4728], ["C", 0.0, 0.3333, 0.4728], ["Si", 0.1667, 0.6667, 0.4318], ["Si", 0.3333, 0.0, 0.4318], ["Si", 0.1667, 0.1667, 0.4318], ["Si", 0.3333, 0.5, 0.4318], ["Si", 0.5, 0.8333, 0.4318], ["Si", 0.5, 0.3333, 0.4318], ["Si", 0.6667, 0.6667, 0.4318], ["Si", 0.8333, 0.0, 0.4318], ["Si", 0.6667, 0.1667, 0.4318], ["Si", 0.8333, 0.5, 0.4318], ["Si", 0.0, 0.8333, 0.4318], ["Si", 0.0, 0.3333, 0.4318], ["C", 1.0, 0.5, 0.4182], ["C", 0.1667, 0.8333, 0.4182], ["C", 0.0, 0.0, 0.4182], ["C", 0.1667, 0.3333, 0.4182], ["C", 0.3333, 0.6667, 0.4182], ["C", 0.3333, 0.1667, 0.4182], ["C", 0.5, 0.5, 0.4182], ["C", 0.6667, 0.8333, 0.4182], ["C", 0.5, 1.0, 0.4182], ["C", 0.6667, 0.3333, 0.4182], ["C", 0.8333, 0.6667, 0.4182], ["C", 0.8333, 0.1667, 0.4182], ["Si", 1.0, 0.5, 0.377], ["Si", 0.1667, 0.8333, 0.377], ["Si", 0.0, 0.0, 0.377], ["Si", 0.1667, 0.3333, 0.377], ["Si", 0.3333, 0.6667, 0.377], ["Si", 0.3333, 0.1667, 0.377], ["Si", 0.5, 0.5, 0.377], ["Si", 0.6667, 0.8333, 0.377], ["Si", 0.5, 1.0, 0.377], ["Si", 0.6667, 0.3333, 0.377], ["Si", 0.8333, 0.6667, 0.377], ["Si", 0.8333, 0.1667, 0.377], ["C", 0.1667, 0.6667, 0.3633], ["C", 0.3333, 0.0, 0.3633], ["C", 0.1667, 0.1667, 0.3633], ["C", 0.3333, 0.5, 0.3633], ["C", 0.5, 0.8333, 0.3633], ["C", 0.5, 0.3333, 0.3633], ["C", 0.6667, 0.6667, 0.3633], ["C", 0.8333, 0.0, 0.3633], ["C", 0.6667, 0.1667, 0.3633], ["C", 0.8333, 0.5, 0.3633], ["C", 0.0, 0.8333, 0.3633], ["C", 0.0, 0.3333, 0.3633], ["H", 0.1667, 0.6667, 0.34], ["H", 0.3333, 0.0, 0.34], ["H", 0.1667, 0.1667, 0.34], ["H", 0.3333, 0.5, 0.34], ["H", 0.5, 0.8333, 0.34], ["H", 0.5, 0.3333, 0.34], ["H", 0.6667, 0.6667, 0.34], ["H", 0.8333, 0.0, 0.34], ["H", 0.6667, 0.1667, 0.34], ["H", 0.8333, 0.5, 0.34], ["H", 0.0, 0.8333, 0.34], ["H", 0.0, 0.3333, 0.34], ["Si", 0.0004, 0.5104, 0.9957], ["Si", 0.1701, 0.8401, 0.0028], ["Si", 0.001, 0.0026, 0.0012], ["Si", 0.1699, 0.3424, 0.9966], ["Si", 0.3359, 0.6742, 0.0013], ["Si", 0.3356, 0.1714, 0.0076], ["Si", 0.5133, 0.5088, 0.997], ["Si", 0.6744, 0.8371, 0.999], ["Si", 0.5036, 0.0029, 0.0003], ["Si", 0.6634, 0.3324, 0.9997], ["Si", 0.838, 0.6746, 0.0019], ["Si", 0.8354, 0.1638, 0.9986], ["C", 0.1654, 0.6686, 0.0144], ["C", 0.3386, 0.0058, 0.0151], ["C", 0.1687, 0.1733, 0.0126], ["C", 0.3397, 0.5048, 0.011], ["C", 0.5064, 0.8384, 0.0139], ["C", 0.5017, 0.3393, 0.0139], ["C", 0.6702, 0.6713, 0.0141], ["C", 0.8361, 0.0025, 0.0148], ["C", 0.6701, 0.1691, 0.0125], ["C", 0.8323, 0.5013, 0.0125], ["C", 0.0046, 0.8399, 0.0156], ["C", 0.0012, 0.3397, 0.0102], ["Si", 0.1652, 0.6655, 0.0549], ["Si", 0.3343, 0.0003, 0.0562], ["Si", 0.1663, 0.1683, 0.0552], ["Si", 0.3346, 0.5008, 0.0536], ["Si", 0.5019, 0.8343, 0.0547], ["Si", 0.5009, 0.3356, 0.0555], ["Si", 0.6667, 0.6676, 0.0548], ["Si", 0.8328, 0.9997, 0.0551], ["Si", 0.6679, 0.1669, 0.0543], ["Si", 0.8337, 0.4998, 0.0542], ["Si", 0.0002, 0.8341, 0.0557], ["Si", 0.0003, 0.3355, 0.0532], ["C", 0.1667, 0.5, 0.0683], ["C", 0.3333, 0.8333, 0.0683], ["C", 0.1667, 1.0, 0.0683], ["C", 0.3333, 0.3333, 0.0683], ["C", 0.5, 0.6667, 0.0683], ["C", 0.5, 0.1667, 0.0683], ["C", 0.6667, 0.5, 0.0683], ["C", 0.8333, 0.8333, 0.0683], ["C", 0.6667, 1.0, 0.0683], ["C", 0.8333, 0.3333, 0.0683], ["C", 0.0, 0.6667, 0.0683], ["C", 0.0, 0.1667, 0.0683], ["Si", 0.1667, 0.5, 0.1095], ["Si", 0.3333, 0.8333, 0.1095], ["Si", 0.1667, 1.0, 0.1095], ["Si", 0.3333, 0.3333, 0.1095], ["Si", 0.5, 0.6667, 0.1095], ["Si", 0.5, 0.1667, 0.1095], ["Si", 0.6667, 0.5, 0.1095], ["Si", 0.8333, 0.8333, 0.1095], ["Si", 0.6667, 1.0, 0.1095], ["Si", 0.8333, 0.3333, 0.1095], ["Si", 0.0, 0.6667, 0.1095], ["Si", 0.0, 0.1667, 0.1095], ["C", 0.1667, 0.6667, 0.1233], ["C", 0.3333, 0.0, 0.1233], ["C", 0.1667, 0.1667, 0.1233], ["C", 0.3333, 0.5, 0.1233], ["C", 0.5, 0.8333, 0.1233], ["C", 0.5, 0.3333, 0.1233], ["C", 0.6667, 0.6667, 0.1233], ["C", 0.8333, 0.0, 0.1233], ["C", 0.6667, 0.1667, 0.1233], ["C", 0.8333, 0.5, 0.1233], ["C", 0.0, 0.8333, 0.1233], ["C", 0.0, 0.3333, 0.1233], ["Si", 0.1667, 0.6667, 0.1643], ["Si", 0.3333, 0.0, 0.1643], ["Si", 0.1667, 0.1667, 0.1643], ["Si", 0.3333, 0.5, 0.1643], ["Si", 0.5, 0.8333, 0.1643], ["Si", 0.5, 0.3333, 0.1643], ["Si", 0.6667, 0.6667, 0.1643], ["Si", 0.8333, 0.0, 0.1643], ["Si", 0.6667, 0.1667, 0.1643], ["Si", 0.8333, 0.5, 0.1643], ["Si", 0.0, 0.8333, 0.1643], ["Si", 0.0, 0.3333, 0.1643], ["C", 1.0, 0.5, 0.1779], ["C", 0.1667, 0.8333, 0.1779], ["C", 0.0, 0.0, 0.1779], ["C", 0.1667, 0.3333, 0.1779], ["C", 0.3333, 0.6667, 0.1779], ["C", 0.3333, 0.1667, 0.1779], ["C", 0.5, 0.5, 0.1779], ["C", 0.6667, 0.8333, 0.1779], ["C", 0.5, 1.0, 0.1779], ["C", 0.6667, 0.3333, 0.1779], ["C", 0.8333, 0.6667, 0.1779], ["C", 0.8333, 0.1667, 0.1779], ["Si", 1.0, 0.5, 0.2191], ["Si", 0.1667, 0.8333, 0.2191], ["Si", 0.0, 0.0, 0.2191], ["Si", 0.1667, 0.3333, 0.2191], ["Si", 0.3333, 0.6667, 0.2191], ["Si", 0.3333, 0.1667, 0.2191], ["Si", 0.5, 0.5, 0.2191], ["Si", 0.6667, 0.8333, 0.2191], ["Si", 0.5, 1.0, 0.2191], ["Si", 0.6667, 0.3333, 0.2191], ["Si", 0.8333, 0.6667, 0.2191], ["Si", 0.8333, 0.1667, 0.2191], ["C", 0.1667, 0.6667, 0.2328], ["C", 0.3333, 0.0, 0.2328], ["C", 0.1667, 0.1667, 0.2328], ["C", 0.3333, 0.5, 0.2328], ["C", 0.5, 0.8333, 0.2328], ["C", 0.5, 0.3333, 0.2328], ["C", 0.6667, 0.6667, 0.2328], ["C", 0.8333, 0.0, 0.2328], ["C", 0.6667, 0.1667, 0.2328], ["C", 0.8333, 0.5, 0.2328], ["C", 0.0, 0.8333, 0.2328], ["C", 0.0, 0.3333, 0.2328], ["H", 0.1667, 0.6667, 0.2561], ["H", 0.3333, 0.0, 0.2561], ["H", 0.1667, 0.1667, 0.2561], ["H", 0.3333, 0.5, 0.2561], ["H", 0.5, 0.8333, 0.2561], ["H", 0.5, 0.3333, 0.2561], ["H", 0.6667, 0.6667, 0.2561], ["H", 0.8333, 0.0, 0.2561], ["H", 0.6667, 0.1667, 0.2561], ["H", 0.8333, 0.5, 0.2561], ["H", 0.0, 0.8333, 0.2561], ["H", 0.0, 0.3333, 0.2561], ["N", 0.1879, 0.8317, 0.6349], ["O", 0.5032, 0.8749, 0.6766], ["O", 0.2325, 0.5329, 0.9179], ["O", 0.0594, 0.1531, 0.678], ["O", 0.829, 0.1274, 0.9638], ["O", 0.9404, 0.7626, 0.7536], ["Si", 0.9535, 0.0145, 0.6972], ["O", 0.9956, 0.0102, 0.966], ["N", 0.7235, 0.8487, 0.8721], ["N", 0.1783, 0.8464, 0.9656], ["Si", 0.8771, 0.9914, 0.8795], ["O", 0.841, 0.6608, 0.8699], ["Si", 0.0878, 0.4646, 0.8118], ["O", 0.6325, 0.4223, 0.8217], ["O", 0.1387, 0.3172, 0.737], ["Si", 0.5076, 0.0105, 0.6934], ["Si", 0.6771, 0.7708, 0.6987], ["O", 0.6404, 0.8393, 0.6302], ["Si", 0.9263, 0.454, 0.9253], ["Si", 0.3603, 0.1484, 0.8497], ["Si", 0.2225, 0.7233, 0.8582], ["O", 0.3353, 0.432, 0.6944], ["O", 0.1415, 0.6254, 0.8295], ["O", 0.8359, 0.4251, 0.6661], ["O", 0.8849, 0.1413, 0.8696], ["O", 0.0422, 0.5351, 0.6291], ["O", 0.1586, 0.3163, 0.6308], ["N", 0.9527, 0.3426, 0.7009], ["O", 0.2094, 0.964, 0.7525], ["Si", 0.5069, 0.4579, 0.8348], ["O", 0.1888, 0.273, 0.9076], ["N", 0.0005, 0.5501, 0.958], ["O", 0.609, 0.4498, 0.6762], ["O", 0.0011, 0.555, 0.8956], ["O", 0.168, 0.3439, 0.9616], ["O", 0.8023, 0.9094, 0.6812], ["Si", 0.6123, 0.6829, 0.9398], ["Si", 0.2232, 0.6384, 0.7633], ["Si", 0.356, 0.6884, 0.9059], ["O", 0.6667, 0.1507, 0.6861], ["N", 0.5614, 0.5258, 0.9605], ["O", 0.0328, 0.9152, 0.7054], ["Si", 0.3298, 0.8426, 0.9528], ["N", 0.373, 0.3129, 0.8511], ["Si", 0.9839, 0.6953, 0.8878], ["O", 0.3037, 0.2091, 0.7223], ["O", 0.7596, 0.6883, 0.7098], ["O", 0.4841, 0.3367, 0.9165], ["Si", 0.9223, 0.7398, 0.7192], ["Si", 0.8241, 0.2695, 0.6722], ["O", 0.9601, 0.6229, 0.7076], ["Si", 0.7563, 0.1477, 0.7826], ["Si", 0.2984, 0.355, 0.7257], ["Si", 0.7061, 0.6916, 0.8787], ["O", 0.8358, 0.1313, 0.8111], ["N", 0.2078, 0.5007, 0.7856], ["Si", 0.6119, 0.4108, 0.9389], ["N", 0.3505, 0.7032, 0.87], ["Al", 0.2492, 0.0327, 0.7167], ["O", 0.4044, 0.4625, 0.7517], ["N", 0.3529, 0.0154, 0.6846], ["Si", 0.3286, 0.0, 0.6474], ["Si", 0.3876, 0.5499, 0.7791], ["O", 0.6646, 0.2247, 0.7918], ["Si", 0.0198, 0.176, 0.6451], ["Si", 0.141, 0.3653, 0.9266], ["Si", 0.8531, 0.9979, 0.9489], ["Si", 0.97, 0.2494, 0.7305], ["Si", 0.6485, 0.2784, 0.8242], ["N", 0.7013, 0.8385, 0.9615], ["O", 0.2363, 0.0375, 0.827], ["O", 0.6983, 0.6515, 0.9142], ["O", 0.4753, 0.01, 0.6313], ["O", 0.8699, 0.7025, 0.9673], ["O", 0.7836, 0.2998, 0.8446], ["O", 0.4869, 0.9638, 0.7278], ["N", 0.8677, 0.1961, 0.6406], ["O", 0.4729, 0.987, 0.9652], ["O", 0.6214, 0.3098, 0.9656], ["Al", 0.4666, 0.4767, 0.6686], ["O", 0.0097, 0.9818, 0.8613], ["O", 0.0537, 0.3464, 0.8359], ["O", 0.8731, 0.2464, 0.7576], ["N", 0.1185, 0.7993, 0.8632], ["O", 0.9128, 0.0763, 0.7252], ["O", 0.4693, 0.5358, 0.807], ["O", 0.5508, 0.675, 0.6743], ["O", 0.1463, 0.5776, 0.7326], ["O", 0.6529, 0.9846, 0.7709], ["O", 0.8023, 0.6195, 0.6336], ["O", 0.3345, 0.7025, 0.9668], ["Si", 0.0467, 0.533, 0.7037], ["O", 0.5001, 0.7095, 0.9213], ["Si", 0.0141, 0.72, 0.9513], ["O", 0.3126, 0.1303, 0.6315], ["Si", 0.1806, 0.6697, 0.6451], ["N", 0.3414, 0.6806, 0.6332], ["O", 0.6205, 0.8139, 0.7265], ["O", 0.4699, 0.4847, 0.631], ["O", 0.8963, 0.014, 0.9156], ["O", 0.1446, 0.7247, 0.7776], ["Si", 0.0881, 0.8477, 0.7734], ["Al", 0.3368, 0.2687, 0.8928], ["Al", 0.0037, 0.6454, 0.8097], ["O", 0.9958, 0.0257, 0.6304], ["O", 0.3117, 0.0966, 0.8827], ["O", 0.5711, 0.5721, 0.8607], ["O", 0.7657, 0.438, 0.9234], ["N", 0.0135, 0.8202, 0.808], ["N", 0.4078, 0.719, 0.7646], ["Si", 0.5019, 0.7709, 0.6516], ["O", 0.1629, 0.6251, 0.6786], ["O", 0.5048, 0.1478, 0.8385], ["Si", 0.5401, 0.8715, 0.7481], ["O", 0.3233, 0.8155, 0.9188], ["Si", 0.0849, 0.9153, 0.8407], ["Si", 0.8829, 0.2237, 0.8413], ["Si", 0.721, 0.4643, 0.652], ["O", 0.0056, 0.7722, 0.919], ["O", 0.9456, 0.4685, 0.7993], ["O", 0.6442, 0.3298, 0.6292], ["O", 0.9711, 0.3298, 0.9234]]}, "structure_after_r2scan": {"lattice_angstrom": [[9.228, 5.328, 0.0], [-9.228, 5.328, 0.0], [0.0, 0.0, 45.973]], "sites_fractional": [["Si", 0.0054, 0.5031, 0.5944], ["Si", 0.167, 0.8311, 0.5967], ["Si", 0.9965, 0.999, 0.5953], ["Si", 0.1661, 0.331, 0.5953], ["Si", 0.3363, 0.6671, 0.5949], ["Si", 0.3283, 0.1596, 0.596], ["Si", 0.492, 0.4936, 0.5964], ["Si", 0.6626, 0.8329, 0.5952], ["Si", 0.4951, 0.9998, 0.5957], ["Si", 0.6607, 0.3295, 0.5942], ["Si", 0.8251, 0.655, 0.5982], ["Si", 0.8335, 0.1711, 0.6003], ["C", 0.1697, 0.6688, 0.5811], ["C", 0.3296, 0.997, 0.5813], ["C", 0.1653, 0.1641, 0.5818], ["C", 0.3302, 0.498, 0.582], ["C", 0.4989, 0.8349, 0.5815], ["C", 0.4939, 0.3291, 0.582], ["C", 0.6634, 0.6635, 0.5837], ["C", 0.8302, 0.0017, 0.5835], ["C", 0.6663, 0.1643, 0.5837], ["C", 0.8328, 0.4966, 0.5823], ["C", 0.9949, 0.8278, 0.5851], ["C", 0.9982, 0.3316, 0.583], ["Si", 0.1679, 0.6677, 0.5408], ["Si", 0.3324, 0.9991, 0.541], ["Si", 0.1671, 0.1664, 0.5412], ["Si", 0.3325, 0.4994, 0.5412], ["Si", 0.4994, 0.8338, 0.541], ["Si", 0.4981, 0.3322, 0.5412], ["Si", 0.6663, 0.6658, 0.542], ["Si", 0.8325, 0.0013, 0.5419], ["Si", 0.6676, 0.1658, 0.5418], ["Si", 0.8334, 0.4998, 0.5414], ["Si", 0.9988, 0.8318, 0.5423], ["Si", 0.9989, 0.3322, 0.5417], ["C", 0.1667, 0.5, 0.5278], ["C", 0.3333, 0.8333, 0.5278], ["C", 0.1667, 1.0, 0.5278], ["C", 0.3333, 0.3333, 0.5278], ["C", 0.5, 0.6667, 0.5278], ["C", 0.5, 0.1667, 0.5278], ["C", 0.6667, 0.5, 0.5278], ["C", 0.8333, 0.8333, 0.5278], ["C", 0.6667, 1.0, 0.5278], ["C", 0.8333, 0.3333, 0.5278], ["C", 0.0, 0.6667, 0.5278], ["C", 0.0, 0.1667, 0.5278], ["Si", 0.1667, 0.5, 0.4866], ["Si", 0.3333, 0.8333, 0.4866], ["Si", 0.1667, 1.0, 0.4866], ["Si", 0.3333, 0.3333, 0.4866], ["Si", 0.5, 0.6667, 0.4866], ["Si", 0.5, 0.1667, 0.4866], ["Si", 0.6667, 0.5, 0.4866], ["Si", 0.8333, 0.8333, 0.4866], ["Si", 0.6667, 1.0, 0.4866], ["Si", 0.8333, 0.3333, 0.4866], ["Si", 0.0, 0.6667, 0.4866], ["Si", 0.0, 0.1667, 0.4866], ["C", 0.1667, 0.6667, 0.4728], ["C", 0.3333, 0.0, 0.4728], ["C", 0.1667, 0.1667, 0.4728], ["C", 0.3333, 0.5, 0.4728], ["C", 0.5, 0.8333, 0.4728], ["C", 0.5, 0.3333, 0.4728], ["C", 0.6667, 0.6667, 0.4728], ["C", 0.8333, 0.0, 0.4728], ["C", 0.6667, 0.1667, 0.4728], ["C", 0.8333, 0.5, 0.4728], ["C", 0.0, 0.8333, 0.4728], ["C", 0.0, 0.3333, 0.4728], ["Si", 0.1667, 0.6667, 0.4318], ["Si", 0.3333, 0.0, 0.4318], ["Si", 0.1667, 0.1667, 0.4318], ["Si", 0.3333, 0.5, 0.4318], ["Si", 0.5, 0.8333, 0.4318], ["Si", 0.5, 0.3333, 0.4318], ["Si", 0.6667, 0.6667, 0.4318], ["Si", 0.8333, 0.0, 0.4318], ["Si", 0.6667, 0.1667, 0.4318], ["Si", 0.8333, 0.5, 0.4318], ["Si", 0.0, 0.8333, 0.4318], ["Si", 0.0, 0.3333, 0.4318], ["C", 1.0, 0.5, 0.4182], ["C", 0.1667, 0.8333, 0.4182], ["C", 0.0, 0.0, 0.4182], ["C", 0.1667, 0.3333, 0.4182], ["C", 0.3333, 0.6667, 0.4182], ["C", 0.3333, 0.1667, 0.4182], ["C", 0.5, 0.5, 0.4182], ["C", 0.6667, 0.8333, 0.4182], ["C", 0.5, 1.0, 0.4182], ["C", 0.6667, 0.3333, 0.4182], ["C", 0.8333, 0.6667, 0.4182], ["C", 0.8333, 0.1667, 0.4182], ["Si", 1.0, 0.5, 0.377], ["Si", 0.1667, 0.8333, 0.377], ["Si", 0.0, 0.0, 0.377], ["Si", 0.1667, 0.3333, 0.377], ["Si", 0.3333, 0.6667, 0.377], ["Si", 0.3333, 0.1667, 0.377], ["Si", 0.5, 0.5, 0.377], ["Si", 0.6667, 0.8333, 0.377], ["Si", 0.5, 1.0, 0.377], ["Si", 0.6667, 0.3333, 0.377], ["Si", 0.8333, 0.6667, 0.377], ["Si", 0.8333, 0.1667, 0.377], ["C", 0.1667, 0.6667, 0.3633], ["C", 0.3333, 0.0, 0.3633], ["C", 0.1667, 0.1667, 0.3633], ["C", 0.3333, 0.5, 0.3633], ["C", 0.5, 0.8333, 0.3633], ["C", 0.5, 0.3333, 0.3633], ["C", 0.6667, 0.6667, 0.3633], ["C", 0.8333, 0.0, 0.3633], ["C", 0.6667, 0.1667, 0.3633], ["C", 0.8333, 0.5, 0.3633], ["C", 0.0, 0.8333, 0.3633], ["C", 0.0, 0.3333, 0.3633], ["H", 0.1667, 0.6667, 0.34], ["H", 0.3333, 0.0, 0.34], ["H", 0.1667, 0.1667, 0.34], ["H", 0.3333, 0.5, 0.34], ["H", 0.5, 0.8333, 0.34], ["H", 0.5, 0.3333, 0.34], ["H", 0.6667, 0.6667, 0.34], ["H", 0.8333, 0.0, 0.34], ["H", 0.6667, 0.1667, 0.34], ["H", 0.8333, 0.5, 0.34], ["H", 0.0, 0.8333, 0.34], ["H", 0.0, 0.3333, 0.34], ["Si", 0.9996, 0.5061, 0.9957], ["Si", 0.168, 0.8365, 0.0022], ["Si", 0.0005, 0.0005, 0.0011], ["Si", 0.1696, 0.3393, 0.9969], ["Si", 0.3349, 0.6712, 0.0013], ["Si", 0.3353, 0.169, 0.0073], ["Si", 0.5125, 0.5055, 0.9974], ["Si", 0.6734, 0.8336, 0.9991], ["Si", 0.5024, 0.0001, 0.0002], ["Si", 0.6624, 0.3291, 1.0], ["Si", 0.8378, 0.6717, 0.0012], ["Si", 0.8339, 0.1598, 0.9985], ["C", 0.1647, 0.6661, 0.0144], ["C", 0.3369, 0.0029, 0.0148], ["C", 0.1684, 0.1711, 0.0128], ["C", 0.3388, 0.5025, 0.0113], ["C", 0.5055, 0.8358, 0.0139], ["C", 0.501, 0.3366, 0.0143], ["C", 0.6702, 0.6687, 0.0142], ["C", 0.8353, 0.9998, 0.0149], ["C", 0.6694, 0.1661, 0.0126], ["C", 0.8317, 0.499, 0.0124], ["C", 0.0035, 0.8374, 0.0153], ["C", 0.0, 0.3358, 0.0103], ["Si", 0.1648, 0.6651, 0.0547], ["Si", 0.3339, 0.9999, 0.0559], ["Si", 0.1664, 0.1677, 0.0551], ["Si", 0.3346, 0.5006, 0.0536], ["Si", 0.5021, 0.834, 0.0546], ["Si", 0.5004, 0.335, 0.0555], ["Si", 0.6668, 0.6673, 0.0547], ["Si", 0.8327, 0.9991, 0.055], ["Si", 0.6678, 0.1661, 0.0542], ["Si", 0.8335, 0.4994, 0.054], ["Si", 0.9999, 0.8336, 0.0554], ["Si", 0.9999, 0.3347, 0.0531], ["C", 0.1667, 0.5, 0.0683], ["C", 0.3333, 0.8333, 0.0683], ["C", 0.1667, 1.0, 0.0683], ["C", 0.3333, 0.3333, 0.0683], ["C", 0.5, 0.6667, 0.0683], ["C", 0.5, 0.1667, 0.0683], ["C", 0.6667, 0.5, 0.0683], ["C", 0.8333, 0.8333, 0.0683], ["C", 0.6667, 1.0, 0.0683], ["C", 0.8333, 0.3333, 0.0683], ["C", 0.0, 0.6667, 0.0683], ["C", 0.0, 0.1667, 0.0683], ["Si", 0.1667, 0.5, 0.1095], ["Si", 0.3333, 0.8333, 0.1095], ["Si", 0.1667, 1.0, 0.1095], ["Si", 0.3333, 0.3333, 0.1095], ["Si", 0.5, 0.6667, 0.1095], ["Si", 0.5, 0.1667, 0.1095], ["Si", 0.6667, 0.5, 0.1095], ["Si", 0.8333, 0.8333, 0.1095], ["Si", 0.6667, 1.0, 0.1095], ["Si", 0.8333, 0.3333, 0.1095], ["Si", 0.0, 0.6667, 0.1095], ["Si", 0.0, 0.1667, 0.1095], ["C", 0.1667, 0.6667, 0.1233], ["C", 0.3333, 0.0, 0.1233], ["C", 0.1667, 0.1667, 0.1233], ["C", 0.3333, 0.5, 0.1233], ["C", 0.5, 0.8333, 0.1233], ["C", 0.5, 0.3333, 0.1233], ["C", 0.6667, 0.6667, 0.1233], ["C", 0.8333, 0.0, 0.1233], ["C", 0.6667, 0.1667, 0.1233], ["C", 0.8333, 0.5, 0.1233], ["C", 0.0, 0.8333, 0.1233], ["C", 0.0, 0.3333, 0.1233], ["Si", 0.1667, 0.6667, 0.1643], ["Si", 0.3333, 0.0, 0.1643], ["Si", 0.1667, 0.1667, 0.1643], ["Si", 0.3333, 0.5, 0.1643], ["Si", 0.5, 0.8333, 0.1643], ["Si", 0.5, 0.3333, 0.1643], ["Si", 0.6667, 0.6667, 0.1643], ["Si", 0.8333, 0.0, 0.1643], ["Si", 0.6667, 0.1667, 0.1643], ["Si", 0.8333, 0.5, 0.1643], ["Si", 0.0, 0.8333, 0.1643], ["Si", 0.0, 0.3333, 0.1643], ["C", 1.0, 0.5, 0.1779], ["C", 0.1667, 0.8333, 0.1779], ["C", 0.0, 0.0, 0.1779], ["C", 0.1667, 0.3333, 0.1779], ["C", 0.3333, 0.6667, 0.1779], ["C", 0.3333, 0.1667, 0.1779], ["C", 0.5, 0.5, 0.1779], ["C", 0.6667, 0.8333, 0.1779], ["C", 0.5, 1.0, 0.1779], ["C", 0.6667, 0.3333, 0.1779], ["C", 0.8333, 0.6667, 0.1779], ["C", 0.8333, 0.1667, 0.1779], ["Si", 1.0, 0.5, 0.2191], ["Si", 0.1667, 0.8333, 0.2191], ["Si", 0.0, 0.0, 0.2191], ["Si", 0.1667, 0.3333, 0.2191], ["Si", 0.3333, 0.6667, 0.2191], ["Si", 0.3333, 0.1667, 0.2191], ["Si", 0.5, 0.5, 0.2191], ["Si", 0.6667, 0.8333, 0.2191], ["Si", 0.5, 1.0, 0.2191], ["Si", 0.6667, 0.3333, 0.2191], ["Si", 0.8333, 0.6667, 0.2191], ["Si", 0.8333, 0.1667, 0.2191], ["C", 0.1667, 0.6667, 0.2328], ["C", 0.3333, 0.0, 0.2328], ["C", 0.1667, 0.1667, 0.2328], ["C", 0.3333, 0.5, 0.2328], ["C", 0.5, 0.8333, 0.2328], ["C", 0.5, 0.3333, 0.2328], ["C", 0.6667, 0.6667, 0.2328], ["C", 0.8333, 0.0, 0.2328], ["C", 0.6667, 0.1667, 0.2328], ["C", 0.8333, 0.5, 0.2328], ["C", 0.0, 0.8333, 0.2328], ["C", 0.0, 0.3333, 0.2328], ["H", 0.1667, 0.6667, 0.2561], ["H", 0.3333, 0.0, 0.2561], ["H", 0.1667, 0.1667, 0.2561], ["H", 0.3333, 0.5, 0.2561], ["H", 0.5, 0.8333, 0.2561], ["H", 0.5, 0.3333, 0.2561], ["H", 0.6667, 0.6667, 0.2561], ["H", 0.8333, 0.0, 0.2561], ["H", 0.6667, 0.1667, 0.2561], ["H", 0.8333, 0.5, 0.2561], ["H", 0.0, 0.8333, 0.2561], ["H", 0.0, 0.3333, 0.2561], ["N", 0.1904, 0.8285, 0.6349], ["O", 0.5064, 0.869, 0.6767], ["O", 0.2307, 0.5229, 0.9181], ["O", 0.0582, 0.1448, 0.6781], ["O", 0.8232, 0.1191, 0.9639], ["O", 0.9358, 0.7507, 0.753], ["Si", 0.9525, 0.0058, 0.6974], ["O", 0.9943, 0.0083, 0.9661], ["N", 0.7256, 0.8362, 0.8713], ["N", 0.1758, 0.8396, 0.9649], ["Si", 0.8783, 0.9766, 0.8792], ["O", 0.8306, 0.6386, 0.8698], ["Si", 0.0991, 0.4624, 0.8122], ["O", 0.629, 0.4039, 0.8235], ["O", 0.1382, 0.305, 0.7365], ["Si", 0.5089, 0.0018, 0.6942], ["Si", 0.6773, 0.7615, 0.6986], ["O", 0.6404, 0.8339, 0.6303], ["Si", 0.9217, 0.4393, 0.9258], ["Si", 0.3665, 0.1303, 0.8526], ["Si", 0.2373, 0.715, 0.857], ["O", 0.3334, 0.4212, 0.694], ["O", 0.1905, 0.6359, 0.8257], ["O", 0.8345, 0.418, 0.6663], ["O", 0.8984, 0.131, 0.8689], ["O", 0.0422, 0.5327, 0.629], ["O", 0.1564, 0.311, 0.631], ["N", 0.9529, 0.3356, 0.701], ["O", 0.2072, 0.9495, 0.7517], ["Si", 0.5012, 0.4376, 0.8358], ["O", 0.1859, 0.2596, 0.9085], ["N", 0.9983, 0.5411, 0.9578], ["O", 0.6067, 0.4416, 0.6758], ["O", 0.9916, 0.5303, 0.8951], ["O", 0.1706, 0.3394, 0.962], ["O", 0.8016, 0.9007, 0.6812], ["Si", 0.614, 0.6759, 0.9401], ["Si", 0.225, 0.6271, 0.7629], ["Si", 0.3563, 0.6794, 0.907], ["O", 0.6671, 0.1435, 0.6868], ["N", 0.5627, 0.5198, 0.961], ["O", 0.0315, 0.9064, 0.7051], ["Si", 0.3283, 0.8377, 0.9525], ["N", 0.372, 0.2914, 0.853], ["Si", 0.9744, 0.6684, 0.8862], ["O", 0.3037, 0.1986, 0.722], ["O", 0.7594, 0.6771, 0.7086], ["O", 0.4782, 0.3247, 0.9177], ["Si", 0.9217, 0.7303, 0.7187], ["Si", 0.8232, 0.2629, 0.6727], ["O", 0.9641, 0.6166, 0.7074], ["Si", 0.7622, 0.1386, 0.7832], ["Si", 0.298, 0.3443, 0.7254], ["Si", 0.7011, 0.6775, 0.8782], ["O", 0.8514, 0.129, 0.8109], ["N", 0.2026, 0.4816, 0.7837], ["Si", 0.6085, 0.4017, 0.9394], ["N", 0.3626, 0.6988, 0.8713], ["Al", 0.2499, 0.0228, 0.7168], ["O", 0.4054, 0.4513, 0.7511], ["N", 0.3553, 0.0076, 0.6847], ["Si", 0.3314, 0.9961, 0.6476], ["Si", 0.3846, 0.5333, 0.779], ["O", 0.668, 0.2106, 0.7939], ["Si", 0.0185, 0.1703, 0.6455], ["Si", 0.1404, 0.3554, 0.927], ["Si", 0.8506, 0.9918, 0.9488], ["Si", 0.9701, 0.2412, 0.7306], ["Si", 0.653, 0.2652, 0.8263], ["N", 0.7021, 0.8321, 0.9617], ["O", 0.2482, 0.0163, 0.8296], ["O", 0.6943, 0.6394, 0.9142], ["O", 0.4777, 0.0073, 0.6313], ["O", 0.8722, 0.6977, 0.9664], ["O", 0.7904, 0.2866, 0.846], ["O", 0.4893, 0.9522, 0.7284], ["N", 0.8668, 0.1905, 0.6408], ["O", 0.471, 0.9815, 0.9652], ["O", 0.6169, 0.3014, 0.9662], ["Al", 0.4647, 0.4687, 0.6683], ["O", 0.0141, 0.9649, 0.8621], ["O", 0.0657, 0.347, 0.8372], ["O", 0.8757, 0.2409, 0.758], ["N", 0.1005, 0.7575, 0.8585], ["O", 0.9094, 0.0675, 0.725], ["O", 0.4577, 0.5085, 0.8074], ["O", 0.5496, 0.6669, 0.6742], ["O", 0.1538, 0.5707, 0.7316], ["O", 0.66, 0.9756, 0.7711], ["O", 0.8022, 0.6142, 0.6337], ["O", 0.3329, 0.6984, 0.9669], ["Si", 0.0498, 0.526, 0.7036], ["O", 0.499, 0.7013, 0.9228], ["Si", 0.0139, 0.711, 0.9501], ["O", 0.3144, 0.1265, 0.6317], ["Si", 0.1816, 0.666, 0.645], ["N", 0.3423, 0.6774, 0.6332], ["O", 0.6215, 0.8016, 0.7269], ["O", 0.4685, 0.4802, 0.6308], ["O", 0.8928, 0.0016, 0.9155], ["O", 0.1433, 0.711, 0.7766], ["Si", 0.0848, 0.8308, 0.7723], ["Al", 0.3315, 0.2505, 0.8939], ["Al", 0.0293, 0.6546, 0.8149], ["O", 0.9954, 0.0217, 0.6303], ["O", 0.3122, 0.0781, 0.8853], ["O", 0.5626, 0.5568, 0.861], ["O", 0.7613, 0.4246, 0.9241], ["N", 0.0199, 0.8164, 0.8069], ["N", 0.4101, 0.7072, 0.7655], ["Si", 0.5023, 0.7642, 0.6517], ["O", 0.165, 0.6184, 0.6783], ["O", 0.5141, 0.1347, 0.8422], ["Si", 0.5432, 0.8602, 0.7489], ["O", 0.3221, 0.8069, 0.9188], ["Si", 0.0863, 0.9034, 0.8397], ["Si", 0.8956, 0.2184, 0.8416], ["Si", 0.7213, 0.4588, 0.652], ["O", 0.0068, 0.7545, 0.9169], ["O", 0.9558, 0.4748, 0.8052], ["O", 0.6454, 0.3259, 0.629], ["O", 0.9695, 0.317, 0.9246]]}, "definitions": "The barrier for holes is the channel's valence edge less the insulator's, and that for electrons is the insulator's conduction edge less the channel's. By our own rule, the glass's valence edge passes over one filled level for every 20 anions, which in oxides usually puts it 0.2 to 0.7 eV under the highest, and with nitrogen can put it further. Its conduction edge passes over up to as many empty levels that are spread over fewer than ten atoms.", "run_times": ["r²SCAN and HSE06 on the channel's crystal (8 atoms): 8 s on 16 vCPUs (Intel Xeon).", "melt, quench and vibrations of the glass with PET-MAD, 6 runs (119 atoms): 1,418 to 2,712 s each on 4 vCPUs (AMD EPYC, Intel Xeon).", "r²SCAN relaxation of the glass in the DFT code, 6 runs (119 atoms): 96 to 355 s each on 16 vCPUs (AMD EPYC, Intel Xeon).", "levels of the glass in the DFT code, once with HSE06 and twice with dielectric-dependent PBE0, 6 runs (119 atoms): 161 to 348 s each on 16 vCPUs (AMD EPYC, Intel Xeon).", "melt and quench of the insulator on the channel with PET-MAD, 10 runs (290 atoms): 1,422 to 2,674 s each on 16 vCPUs (AMD EPYC).", "r²SCAN relaxation of the stack in the DFT code, 10 runs (386 atoms): 155 to 430 s each on 16 vCPUs (Intel Xeon)."]}